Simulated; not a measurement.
{"material": "amorphous Zr₀.₇P₀.₃O₁.₃₁N₀.₅₆ on monolayer WSe₂", "family": "amorphous insulators on monolayer channels", "design": {"channel": "WSe2", "host": "Zr", "guest": "P", "share": 0.3, "nitrogen": 0.3}, "what": "one periodic stack of amorphous Zr₀.₇P₀.₃O₁.₃₁N₀.₅₆ and monolayer WSe₂, with two interfaces", "formula": "W12Zr30H8N25O59P13Se24", "method": "A stack is periodic, with one perfect trigonal prismatic sheet of 12 formula units between the two faces of a film of the insulator. The film was melted and quenched alone by the learned potential PET-MAD, with every mass set to 25 u, and four hydrogens on each face, which extra anions balance (two H₂O in an oxide). Restraints kept it within 21 Å, the anions apart, and each hydrogen on an anion near its face. That potential, with D3's dispersion, laid the sheet on the film and set the stack's height. Then r²SCAN+rVV10 relaxed its atoms for up to about eight steps at Γ, and r²SCAN at one other k-point lined up the sheet and the film's middle by the potentials at their atoms. The insulator's edges are medians over 6 cells of the glass alone, which PET-MAD quenched and r²SCAN relaxed. They are from PBE0 with 1/ε∞ of exact exchange, in one snapshot of PET-MAD's zero-point and 300 K vibrations. The sheet is cut from the 2H crystal, as r²SCAN+rVV10 relaxes that. Its edges are the free sheet's in HSE06, each moved as spin–orbit coupling moves r²SCAN's. The code is our DFT code, but for the crystal, the spin–orbit shifts and the glass's ε∞, which are VASP's.", "check_against_measurements": {"summary": "This method failed its check, against 20 barriers for holes by photoemission on MoS₂ and WS₂ of one or more layers. A change of insulator was 1.31 eV off (root mean square), where 0.5 was allowed and predicting no change gives 1.28. The values were 1.0 eV off, and the worst, one each of TiO₂ and ZnO, 2.5 eV. Three changes of channel on silica were 0.95 eV off, against 0.57. Six conduction edges by internal photoemission were from 0.4 eV too low to 1.4 eV too high. These figures are from before hydrogen was tethered to the anions in the melt. The channel's gap, which the barrier for electrons subtracts, is unchecked, as are the density, the permittivity and the bonds.", "properties": {}}, "caveats": ["The barriers rest on the dipoles of the film's faces, which the potential and the assumed amount of hydrogen set, and the standard errors leave that out. The potential feels no long-range field, and nothing keeps a film unpolarised. So a stack's barriers are for the film's middle, between faces whose own can differ by 2 eV. An insulator that is grown on a sheet may meet it quite differently, and its screening of the sheet's gap isn't included.", "A stack has a gap if r²SCAN gives it over 0.3 eV at its one k-point. The others are averaged in, and the mean is unsound if they are the majority.", "By our own rule, a cell is partly crystallised if its cations' strongest Bragg peak is over half a perfect crystal's. Glassy ones have 0.15 to 0.4 of it, and some lie between.", "The hybrid's gaps of these glasses can miss those of real films by about 2 eV either way. Silica's is 9.9 eV against a measured 8.9 (Afanas'ev and Stesmans, 2000).", "The quick quench leaves defects in some films, such as molecules of water, or silicon with under four anions."], "this_stack": {"electron_barrier_ev": -0.165, "hole_barrier_ev": 2.883, "r2scan_gap_at_one_k_point_ev": 1.667}, "mean_of_all_stacks": {"electron_barrier_ev": 0.914, "hole_barrier_ev": 1.806, "percent_with_a_gap": 75.0}, "partly_crystallised": false, "strongest_bragg_peak_of_the_cations": 0.185, "closest_pair_across_without_hydrogen": {"atoms": "Se–N", "angstrom": 2.95}, "hydrogens_on_no_anion": 0, "oxygens_with_two_or_more_hydrogens": 1, "quench_ps": 13.8, "structure_from_learned_potential": {"lattice_angstrom": [[11.424, 0.0, 0.0], [-5.712, 9.894, 0.0], [0.0, 0.0, 24.475]], "sites_fractional": [["W", 0.1637, 0.6724, 0.0674], ["Se", 0.8294, 0.3392, 0.9996], ["Se", 0.8311, 0.3392, 0.1354], ["W", 0.3306, 0.005, 0.0673], ["Se", 0.9972, 0.6719, 0.9991], ["Se", 0.9978, 0.6731, 0.1357], ["W", 0.1643, 0.1726, 0.067], ["Se", 0.8304, 0.8389, 0.9993], ["Se", 0.8302, 0.8392, 0.1348], ["W", 0.3303, 0.505, 0.0674], ["Se", 0.9976, 0.1725, 0.9991], ["Se", 0.9974, 0.1726, 0.135], ["W", 0.4959, 0.8379, 0.0679], ["Se", 0.164, 0.5054, 0.9993], ["Se", 0.1639, 0.5057, 0.1353], ["W", 0.4962, 0.3382, 0.0676], ["Se", 0.1647, 0.0055, 0.9989], ["Se", 0.1644, 0.0058, 0.1347], ["W", 0.6634, 0.6737, 0.0678], ["Se", 0.3318, 0.3389, 0.999], ["Se", 0.3299, 0.3385, 0.1355], ["W", 0.8312, 0.0058, 0.0673], ["Se", 0.4967, 0.6721, 0.9996], ["Se", 0.496, 0.6718, 0.1358], ["W", 0.6633, 0.1732, 0.068], ["Se", 0.3305, 0.8388, 0.9993], ["Se", 0.3301, 0.8386, 0.1357], ["W", 0.8318, 0.5066, 0.0678], ["Se", 0.4969, 0.172, 0.9999], ["Se", 0.4964, 0.1718, 0.1356], ["W", 0.9974, 0.8388, 0.0671], ["Se", 0.6642, 0.5069, 0.0011], ["Se", 0.6637, 0.5065, 0.1349], ["W", 0.9973, 0.3391, 0.0672], ["Se", 0.663, 0.0067, 0.0009], ["Se", 0.6639, 0.0056, 0.1355], ["Zr", 0.8021, 0.4335, 0.4245], ["O", 0.5513, 0.4739, 0.3193], ["O", 0.1282, 0.5914, 0.313], ["O", 0.2341, 0.3861, 0.414], ["O", 0.9801, 0.6717, 0.5665], ["O", 0.4385, 0.6503, 0.5437], ["N", 0.4626, 0.1793, 0.5289], ["P", 0.444, 0.5196, 0.5563], ["P", 0.0863, 0.5854, 0.7143], ["N", 0.1391, 0.2124, 0.5177], ["Zr", 0.2869, 0.9962, 0.363], ["P", 0.8202, 0.7846, 0.7772], ["Zr", 0.5877, 0.3208, 0.3203], ["N", 0.9612, 0.572, 0.6784], ["O", 0.3237, 0.759, 0.4885], ["O", 0.363, 0.9275, 0.7834], ["N", 0.8305, 0.746, 0.6156], ["O", 0.9325, 0.4286, 0.5362], ["O", 0.4082, 0.0766, 0.6833], ["Zr", 0.3521, 0.5757, 0.4588], ["Zr", 0.7336, 0.8877, 0.4519], ["O", 0.9599, 0.8018, 0.7843], ["N", 0.4106, 0.4427, 0.4995], ["O", 0.751, 0.3095, 0.3555], ["Zr", 0.0834, 0.756, 0.638], ["O", 0.4733, 0.5595, 0.818], ["O", 0.289, 0.1381, 0.763], ["O", 0.7355, 0.7818, 0.8253], ["Zr", 0.0602, 0.319, 0.746], ["Zr", 0.9658, 0.4277, 0.6207], ["N", 0.9275, 0.1268, 0.4426], ["O", 0.3812, 0.9731, 0.4309], ["Zr", 0.9946, 0.3064, 0.4943], ["O", 0.021, 0.2945, 0.5903], ["N", 0.2869, 0.9661, 0.5925], ["O", 0.1612, 0.6282, 0.5971], ["O", 0.1313, 0.7685, 0.3762], ["N", 0.9752, 0.9598, 0.2489], ["N", 0.3494, 0.3129, 0.8411], ["Zr", 0.9054, 0.0015, 0.3188], ["Zr", 0.5981, 0.907, 0.6053], ["O", 0.2808, 0.4475, 0.3002], ["O", 0.865, 0.9216, 0.7448], ["O", 0.6221, 0.9306, 0.7609], ["Zr", 0.4512, 0.9186, 0.718], ["O", 0.2646, 0.6337, 0.3917], ["N", 0.9917, 0.0037, 0.5796], ["Zr", 0.6456, 0.6429, 0.3635], ["Zr", 0.1501, 0.2348, 0.6092], ["O", 0.6535, 0.2556, 0.7171], ["P", 0.3595, 0.4254, 0.7974], ["O", 0.0975, 0.984, 0.3675], ["N", 0.5922, 0.3584, 0.9025], ["Zr", 0.4834, 0.2797, 0.7196], ["O", 0.4037, 0.7107, 0.7396], ["P", 0.283, 0.0447, 0.6461], ["O", 0.5564, 0.3217, 0.7969], ["N", 0.3489, 0.8501, 0.3274], ["O", 0.5891, 0.5542, 0.5747], ["Zr", 0.8007, 0.0542, 0.7226], ["O", 0.5884, 0.7422, 0.3148], ["N", 0.7455, 0.3032, 0.615], ["O", 0.3043, 0.1893, 0.638], ["O", 0.7267, 0.8607, 0.555], ["N", 0.2092, 0.7374, 0.7032], ["N", 0.644, 0.9742, 0.4129], ["O", 0.7687, 0.2442, 0.4672], ["N", 0.5537, 0.0272, 0.5565], ["O", 0.9767, 0.3906, 0.4136], ["N", 0.8809, 0.0721, 0.4981], ["P", 0.8406, 0.8857, 0.5985], ["O", 0.9403, 0.6107, 0.4651], ["O", 0.3914, 0.4028, 0.7386], ["O", 0.8975, 0.1797, 0.7834], ["O", 0.6626, 0.3479, 0.2467], ["O", 0.5547, 0.6817, 0.4293], ["N", 0.1414, 0.9472, 0.6757], ["O", 0.8134, 0.6058, 0.3795], ["O", 0.3344, 0.4452, 0.6032], ["N", 0.3767, 0.1255, 0.8634], ["Zr", 0.1384, 0.4214, 0.3496], ["O", 0.1608, 0.833, 0.4844], ["O", 0.6344, 0.9033, 0.8779], ["Zr", 0.6742, 0.2447, 0.5365], ["Zr", 0.6515, 0.6184, 0.6614], ["Zr", 0.8107, 0.1709, 0.3825], ["N", 0.1289, 0.4775, 0.6863], ["P", 0.3145, 0.8889, 0.4813], ["P", 0.411, 0.0255, 0.5479], ["Zr", 0.7964, 0.6186, 0.5359], ["O", 0.1295, 0.7764, 0.8654], ["O", 0.0398, 0.982, 0.4712], ["Zr", 0.5271, 0.7566, 0.8102], ["O", 0.3694, 0.7294, 0.8516], ["P", 0.4917, 0.2854, 0.8554], ["O", 0.414, 0.8326, 0.6377], ["Zr", 0.1006, 0.6283, 0.5146], ["O", 0.3117, 0.1693, 0.4185], ["O", 0.7272, 0.6708, 0.7381], ["N", 0.0665, 0.1723, 0.6987], ["Zr", 0.3256, 0.6364, 0.6581], ["O", 0.1179, 0.0626, 0.8304], ["Zr", 0.4546, 0.3008, 0.4686], ["Zr", 0.0813, 0.0197, 0.7409], ["O", 0.8145, 0.7465, 0.4814], ["P", 0.2714, 0.1457, 0.8281], ["Zr", 0.9582, 0.7868, 0.4156], ["P", 0.7175, 0.2205, 0.6702], ["P", 0.0159, 0.0604, 0.5177], ["N", 0.7482, 0.0447, 0.312], ["P", 0.2217, 0.7138, 0.3488], ["O", 0.8698, 0.2649, 0.6886], ["O", 0.168, 0.4953, 0.4984], ["Zr", 0.5645, 0.8942, 0.3374], ["N", 0.6462, 0.0567, 0.6682], ["O", 0.4205, 0.1403, 0.3179], ["O", 0.2198, 0.4142, 0.7981], ["O", 0.7926, 0.9479, 0.6446], ["O", 0.5348, 0.699, 0.6498], ["Zr", 0.2311, 0.7452, 0.8099], ["Zr", 0.1276, 0.166, 0.4128], ["O", 0.6901, 0.4255, 0.5041], ["O", 0.5934, 0.3634, 0.4093], ["O", 0.0686, 0.5508, 0.7763], ["N", 0.8231, 0.8473, 0.3824], ["N", 0.0232, 0.2025, 0.3476], ["O", 0.5823, 0.4269, 0.6684], ["H", 0.9874, 0.8806, 0.2388], ["H", 0.6824, 0.4143, 0.2187], ["H", 0.0198, 0.0315, 0.2195], ["H", 0.3705, 0.4609, 0.2946], ["H", 0.6041, 0.9331, 0.9092], ["H", 0.0614, 0.8004, 0.8578], ["H", 0.7288, 0.9317, 0.8826], ["H", 0.6768, 0.4417, 0.8892]]}, "structure_after_r2scan": {"lattice_angstrom": [[11.424, 0.0, 0.0], [-5.712, 9.894, 0.0], [0.0, 0.0, 24.475]], "sites_fractional": [["W", 0.144, 0.6871, 0.0658], ["Se", 0.811, 0.354, 0.9977], ["Se", 0.8114, 0.354, 0.1346], ["W", 0.3119, 0.0195, 0.066], ["Se", 0.977, 0.6863, 0.9973], ["Se", 0.9775, 0.6874, 0.1342], ["W", 0.1445, 0.1869, 0.0656], ["Se", 0.8098, 0.853, 0.9973], ["Se", 0.8095, 0.8524, 0.1335], ["W", 0.3106, 0.5195, 0.066], ["Se", 0.9776, 0.1871, 0.9975], ["Se", 0.9778, 0.1869, 0.134], ["W", 0.4755, 0.8519, 0.0664], ["Se", 0.1439, 0.52, 0.9976], ["Se", 0.1441, 0.5202, 0.1341], ["W", 0.4766, 0.3522, 0.0659], ["Se", 0.1451, 0.0199, 0.9974], ["Se", 0.145, 0.0195, 0.1332], ["W", 0.6429, 0.6874, 0.066], ["Se", 0.3111, 0.3531, 0.9973], ["Se", 0.3102, 0.3527, 0.1343], ["W", 0.8113, 0.0201, 0.0659], ["Se", 0.4763, 0.6862, 0.9976], ["Se", 0.4761, 0.686, 0.1347], ["W", 0.6439, 0.1889, 0.0664], ["Se", 0.311, 0.8531, 0.9974], ["Se", 0.31, 0.8526, 0.1346], ["W", 0.8111, 0.5203, 0.066], ["Se", 0.4768, 0.186, 0.9981], ["Se", 0.477, 0.1865, 0.1349], ["W", 0.9766, 0.8528, 0.0655], ["Se", 0.6435, 0.5212, 0.9984], ["Se", 0.6433, 0.5203, 0.1338], ["W", 0.9771, 0.3534, 0.066], ["Se", 0.6429, 0.021, 0.9992], ["Se", 0.6439, 0.0203, 0.1341], ["Zr", 0.7965, 0.4263, 0.4289], ["O", 0.5447, 0.4785, 0.3283], ["O", 0.1295, 0.5722, 0.3138], ["O", 0.1774, 0.3366, 0.4229], ["O", 0.9757, 0.6536, 0.5678], ["O", 0.4589, 0.6662, 0.5449], ["N", 0.4576, 0.1769, 0.5283], ["P", 0.458, 0.5296, 0.555], ["P", 0.0935, 0.5746, 0.7122], ["N", 0.1821, 0.2033, 0.5258], ["Zr", 0.2954, 0.9812, 0.3585], ["P", 0.8284, 0.7823, 0.776], ["Zr", 0.5839, 0.322, 0.3257], ["N", 0.9686, 0.5608, 0.6769], ["O", 0.3342, 0.7672, 0.4864], ["O", 0.3688, 0.9154, 0.7844], ["N", 0.8432, 0.7477, 0.6171], ["O", 0.9503, 0.4216, 0.5294], ["O", 0.4177, 0.0672, 0.6846], ["Zr", 0.3729, 0.6019, 0.4615], ["Zr", 0.7725, 0.9093, 0.4581], ["O", 0.9702, 0.8062, 0.7857], ["N", 0.4238, 0.4615, 0.4961], ["O", 0.7453, 0.3103, 0.3584], ["Zr", 0.0853, 0.7479, 0.638], ["O", 0.4883, 0.5607, 0.8177], ["O", 0.3012, 0.1381, 0.7612], ["O", 0.7451, 0.785, 0.8234], ["Zr", 0.0679, 0.3166, 0.7469], ["Zr", 0.9779, 0.4225, 0.6157], ["N", 0.9288, 0.1216, 0.4471], ["O", 0.3838, 0.9804, 0.4317], ["Zr", 0.0363, 0.3165, 0.4881], ["O", 0.0533, 0.3057, 0.5876], ["N", 0.2887, 0.9622, 0.5942], ["O", 0.1686, 0.6311, 0.5948], ["O", 0.1272, 0.7389, 0.3811], ["N", 0.9577, 0.9674, 0.2467], ["N", 0.3689, 0.314, 0.8392], ["Zr", 0.8425, 0.971, 0.3095], ["Zr", 0.6046, 0.9042, 0.6034], ["O", 0.2733, 0.4082, 0.3152], ["O", 0.8699, 0.9129, 0.7399], ["O", 0.6287, 0.9273, 0.7614], ["Zr", 0.4599, 0.9138, 0.7185], ["O", 0.2626, 0.6119, 0.3934], ["N", 0.0069, 0.003, 0.5831], ["Zr", 0.6629, 0.6517, 0.3632], ["Zr", 0.1699, 0.238, 0.6128], ["O", 0.6674, 0.2582, 0.7119], ["P", 0.3777, 0.4263, 0.7957], ["O", 0.1068, 0.9508, 0.3646], ["N", 0.6093, 0.3509, 0.9003], ["Zr", 0.4967, 0.2778, 0.7167], ["O", 0.4133, 0.7048, 0.7395], ["P", 0.29, 0.0381, 0.6498], ["O", 0.5707, 0.3156, 0.7938], ["N", 0.3465, 0.8287, 0.3323], ["O", 0.6007, 0.56, 0.5735], ["Zr", 0.8082, 0.0504, 0.7225], ["O", 0.6491, 0.7781, 0.3103], ["N", 0.7609, 0.2933, 0.6107], ["O", 0.3193, 0.1869, 0.6444], ["O", 0.7438, 0.8605, 0.5537], ["N", 0.2153, 0.7282, 0.7041], ["N", 0.6507, 0.9652, 0.4236], ["O", 0.7442, 0.2352, 0.4629], ["N", 0.5515, 0.0238, 0.5579], ["O", 0.9699, 0.3846, 0.4156], ["N", 0.9133, 0.0941, 0.5061], ["P", 0.8539, 0.8876, 0.5997], ["O", 0.9394, 0.6112, 0.4665], ["O", 0.4153, 0.4089, 0.7369], ["O", 0.9038, 0.1751, 0.7828], ["O", 0.6574, 0.3687, 0.2528], ["O", 0.5461, 0.6929, 0.4135], ["N", 0.1494, 0.9398, 0.6792], ["O", 0.8161, 0.6039, 0.3775], ["O", 0.351, 0.4534, 0.602], ["N", 0.3921, 0.1235, 0.8605], ["Zr", 0.1185, 0.3944, 0.3526], ["O", 0.1631, 0.8325, 0.4846], ["O", 0.6407, 0.9, 0.8803], ["Zr", 0.6707, 0.2417, 0.5348], ["Zr", 0.6619, 0.6141, 0.6623], ["Zr", 0.7953, 0.1627, 0.3871], ["N", 0.1391, 0.4705, 0.6833], ["P", 0.3173, 0.8926, 0.4816], ["P", 0.411, 0.0255, 0.5494], ["Zr", 0.7993, 0.6224, 0.5342], ["O", 0.1246, 0.7558, 0.8607], ["O", 0.0341, 0.9723, 0.4735], ["Zr", 0.5376, 0.7567, 0.8126], ["O", 0.374, 0.7172, 0.852], ["P", 0.5093, 0.2822, 0.8531], ["O", 0.4232, 0.8279, 0.6382], ["Zr", 0.1025, 0.6252, 0.5141], ["O", 0.289, 0.1641, 0.4121], ["O", 0.74, 0.6608, 0.7393], ["N", 0.0766, 0.1696, 0.7007], ["Zr", 0.3387, 0.6331, 0.66], ["O", 0.1344, 0.068, 0.8301], ["Zr", 0.4154, 0.2814, 0.4678], ["Zr", 0.0893, 0.0154, 0.7434], ["O", 0.797, 0.7306, 0.4727], ["P", 0.2882, 0.1479, 0.8264], ["Zr", 0.9671, 0.7779, 0.4129], ["P", 0.7296, 0.2152, 0.6671], ["P", 0.0431, 0.0649, 0.5221], ["N", 0.7, 0.0364, 0.3187], ["P", 0.2172, 0.6904, 0.352], ["O", 0.8801, 0.2573, 0.6862], ["O", 0.1912, 0.5103, 0.499], ["Zr", 0.5528, 0.8699, 0.352], ["N", 0.6534, 0.0514, 0.6681], ["O", 0.4255, 0.1366, 0.3186], ["O", 0.2359, 0.4103, 0.795], ["O", 0.801, 0.9503, 0.643], ["O", 0.5476, 0.6979, 0.651], ["Zr", 0.2365, 0.7305, 0.8091], ["Zr", 0.0877, 0.1173, 0.3994], ["O", 0.7059, 0.43, 0.5091], ["O", 0.5786, 0.3528, 0.4167], ["O", 0.0738, 0.5341, 0.7736], ["N", 0.8558, 0.8739, 0.3824], ["N", 0.9823, 0.1759, 0.3453], ["O", 0.5945, 0.4234, 0.6631], ["H", 0.0111, 0.9184, 0.2489], ["H", 0.6918, 0.4366, 0.2248], ["H", 0.9927, 0.0311, 0.2144], ["H", 0.3688, 0.4343, 0.3131], ["H", 0.6076, 0.9333, 0.9098], ["H", 0.0556, 0.7796, 0.8547], ["H", 0.7346, 0.9279, 0.8873], ["H", 0.696, 0.4357, 0.8898]]}, "definitions": "The barrier for holes is the channel's valence edge less the insulator's, and that for electrons is the insulator's conduction edge less the channel's. By our own rule, the glass's valence edge passes over one filled level for every 20 anions, which in oxides usually puts it 0.2 to 0.7 eV under the highest, and with nitrogen can put it further. Its conduction edge passes over up to as many empty levels that are spread over fewer than ten atoms.", "run_times": ["r²SCAN and HSE06 on the channel in our DFT code, 2 runs (3 to 12 atoms): 24 to 45 s each on 16 vCPUs (AMD EPYC, Intel Xeon).", "melt, quench and vibrations of the glass with PET-MAD, 6 runs (106 atoms): 2,125 to 3,042 s each on 4 vCPUs (AMD EPYC).", "r²SCAN relaxation of the glass in our DFT code, 6 runs (106 atoms): 198 to 1,381 s each on 16 vCPUs (AMD EPYC, Intel Xeon).", "levels of the glass in our DFT code, once with HSE06 and twice with dielectric-dependent PBE0, 6 runs (106 atoms): 187 to 373 s each on 16 vCPUs (AMD EPYC).", "melt and quench of the film with PET-MAD, 16 runs (135 atoms): 894 to 3,313 s each on 4 vCPUs (AMD EPYC, Intel Xeon).", "relaxation of the sheet on the film with PET-MAD and D3, 16 runs (171 atoms): 545 to 846 s each on 4 vCPUs (AMD EPYC).", "r²SCAN+rVV10 relaxation of the stack in our DFT code, 16 runs (171 atoms): 83 to 213 s each on 16 vCPUs (AMD EPYC, Intel Xeon)."]}